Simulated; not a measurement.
{"formula": "SrIn2P2", "space_group": "R-3m", "property": "band gap", "method": {"name": "HSE06, without phonons or spin–orbit coupling, but for the values that name the coupling", "program": "our DFT code"}, "notes": ["Coordinates of k are in the reciprocal axes of the conventional cell."], "structure": {"cell": {"a": 4.111, "c": 26.749}, "sites": [["Sr", "3a", 0, 0, 0], ["In", "6c", 0, 0, 0.4481], ["P", "6c", 0, 0, 0.2609]], "relaxed_in": "r²SCAN+rVV10", "starting_structure": "a calculated one from the Alexandria database"}, "values": {"band_gap_eV": 0.93, "gap_type": "direct", "valence_top_at": "zone-boundary point k = (0, 0, 1.5)", "conduction_bottom_at": "zone-boundary point k = (0, 0, 1.5)", "least_direct_gap_eV": 0.93, "band_gap_with_spin_orbit_eV": 0.93}, "ground_state": {"method": "r²SCAN+rVV10", "program": "our DFT code", "energy_above_hull_meV_per_atom": 0, "band_gap_eV": 0.7, "magnetic_order": "none"}, "repeats": [{"of": "relaxation and ground state", "report": ["VASP relaxed SrIn₂P₂ again in r²SCAN+rVV10, from our DFT code's structure but with its own starting spins, with VASP's own PAW files and energies of the elements. Our DFT code's values are in brackets.", "It has space group R-3m, with a = 4.114 Å (4.111 Å), c = 26.721 Å (26.749 Å), and no atom shifted by more than 0.002 Å within the cell.", "Formation energy: −0.775 eV per atom (−0.778).", "Volume: 26.11 Å³ per atom (26.10).", "Gap in HSE06: 0.90 eV (0.93).", "Gap in r²SCAN+rVV10: 0.67 eV (0.70).", "For the gap, VASP ran HSE06 on a coarse k-mesh. Its gap is corrected by the change in our DFT code's from that mesh to the ground state's, which is −0.01 eV."], "run_times": {"this_calculation": ["The learned potential PET-OMat, finite-difference Hessian to precondition DFT's relaxation (5 atoms): 7 s on 4 vCPUs (Intel Xeon).", "Our DFT code, HSE06 single point with band energies (5 atoms, 25 k-points, bands at 1 k-point): 7 s on 16 vCPUs (AMD EPYC)."]}}, {"of": "a study of the band edges with spin–orbit coupling", "report": ["VASP calculated the crystal again in r²SCAN with spin–orbit coupling, self-consistently and with no atom moved. VASP's levels were taken at the k-points of our DFT code's edges. The bands without the coupling are our DFT code's.", "Band gap with the coupling: 0.71 eV, direct, at the zone-boundary point k = (0, 0, 1.5). Here k is in the reciprocal axes of the conventional cell.", "Without the coupling, neither edge is a threefold level that lies clear of the other bands, so no split-off energy is given.", "The crystal has an inversion, which with time reversal keeps every level twofold, so no band's spins are split."]}], "notes_on_the_results": {"notes": ["Spin–orbit coupling doesn't change the gap in r²SCAN on this structure, and so is taken not to change HSE06's."], "on_the_method": {"known_error": "In our tests on 27 semiconductors to which it gave under 1 eV, HSE06 missed the measured gap by 0.2 eV on average."}}, "run_times": {"this_property": ["Our DFT code, HSE06 single point with band energies (5 atoms, 121 k-points, bands at 3 k-points): 18 s on 16 vCPUs (AMD EPYC).", "Our DFT code, r²SCAN single point, 2 runs (5 atoms): 5 s (100 k-points) and 7 s (392 k-points) on 4 vCPUs (AMD EPYC).", "Our DFT code, r²SCAN single point with band energies, 2 runs (5 atoms, 242 k-points): 6 s (bands at 3 k-points) and 11 s (bands at 104 k-points) on 4 vCPUs (AMD EPYC).", "Our DFT code, r²SCAN+SOC single point with band energies (5 atoms, 121 k-points, with a search for the band edges over many further k-points): 8 s on 16 vCPUs (AMD EPYC).", "Together these used 8.9 vCPU-minutes.", "Of these, the runs added for a study of the band edges with spin–orbit coupling (methods run: r²SCAN, r²SCAN+SOC) used 4.1 vCPU-minutes.", "A calculation may also rest on runs that weren't added for it."]}}